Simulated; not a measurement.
{"formula": "Au5GeSb4", "space_group": "I4/mmm", "property": "plasma frequency and Fermi velocity", "method": {"name": "r²SCAN", "program": "The DFT code and BoltzTraP2 26.3.1", "known_error": "In our tests on 28 metals, its plasma frequencies missed the measured ones by 13% in the median and were mostly too high, most of all in the magnets Fe and FeSn, at 1.7 and 2.6 times the measured."}, "notes": ["BoltzTraP2 interpolated the bands from 5504 irreducible k-points. The sums over the Fermi surface are at 300 K, without spin–orbit coupling. The plasma frequency is Drude's, unscreened. All electrons are taken to have one mean free path λ, which isn't calculated. Correlations that make electrons heavier are left out."], "structure": {"cell": {"a": 3.998, "c": 28.167}, "sites": [["Au", "2a", 0, 0, 0], ["Au", "4e", 0, 0, 0.1997], ["Au", "4e", 0, 0, 0.404], ["Ge", "2b", 0, 0, 0.5], ["Sb", "4e", 0, 0, 0.098], ["Sb", "4e", 0, 0, 0.3003]], "relaxed_in": "r²SCAN", "starting_structure": "a calculated one from the Alexandria database"}, "values": {"plasma_frequency_eV": 8.78, "rms_fermi_velocity_1e5_m_per_s": 12.1, "resistivity_times_mean_free_path_1e-16_ohm_m2": 8.05, "lowest_plasma_frequency_eV": 8.04, "highest_plasma_frequency_eV": 9.13, "resistivity_times_mean_free_path_along_best_axis_1e-16_ohm_m2": 7.46, "resistivity_times_mean_free_path_along_worst_axis_1e-16_ohm_m2": 9.58}, "ground_state": {"method": "r²SCAN", "program": "dft", "energy_above_hull_meV_per_atom": 69, "magnetic_order": "none"}, "notes_on_the_results": {"notes": ["The plasma frequency is 9.13 eV in the ab plane and 8.04 along c, with a root mean square of 8.78. On their own k-mesh, these sums have 0.45 states per eV and atom at the Fermi level.", "The resistivity times λ is 7.46 × 10⁻¹⁶ Ω m² in the ab plane and 9.58 along c, with a harmonic mean of 8.05.", "The remaining notes are on the crystal's structure and ground state.", "The crystal's relaxation began in space group C2/m with 10 atoms in the primitive cell, and ended within 0.03 Å of the higher symmetry of space group I4/mmm."]}, "run_times": {"this_property": ["r²SCAN single point with band energies, 16 runs (10 atoms, 256 k-points): from 15 s (bands at 113 k-points) to 40 s (bands at 917 k-points) on 16 vCPUs (AMD EPYC), summing to 8.1 min.", "BoltzTraP2, band interpolation and Boltzmann transport, 4 runs (10 atoms): from 19 s (11 bands, 264 irreducible k-points) to 33 s (11 bands, 2,113 irreducible k-points) on 4 vCPUs (AMD EPYC), summing to 94 s.", "BoltzTraP2, band interpolation and Boltzmann transport (10 atoms, 11 bands, 5,504 irreducible k-points): 3.6 min on 32 vCPUs (AMD EPYC).", "Together these used 4.2 vCPU-hours."]}}